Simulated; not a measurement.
{"formula": "Sr2Ca3Ga5Si5", "space_group": "P-6m2", "property": "plasma frequency and Fermi velocity", "method": {"name": "r²SCAN", "program": "The DFT code and BoltzTraP2 26.3.1", "known_error": "In our tests on 28 metals, its plasma frequencies missed the measured ones by 13% in the median and were mostly too high, most of all in the magnets Fe and FeSn, at 1.7 and 2.6 times the measured."}, "notes": ["BoltzTraP2 interpolated the bands from 384 irreducible k-points. The sums over the Fermi surface are at 300 K, without spin–orbit coupling. The plasma frequency is Drude's, unscreened. All electrons are taken to have one mean free path λ, which isn't calculated. Correlations that make electrons heavier are left out."], "structure": {"cell": {"a": 4.138, "c": 22.685}, "sites": [["Sr", "2g", 0, 0, 0.2013], ["Ca", "1a", 0, 0, 0], ["Ca", "2g", 0, 0, 0.4036], ["Ga", "1d", "1/3", "2/3", 0.5], ["Ga", "2h", "1/3", "2/3", 0.3162], ["Ga", "2i", "2/3", "1/3", 0.0841], ["Si", "1f", "2/3", "1/3", 0.5], ["Si", "2h", "1/3", "2/3", 0.104], ["Si", "2i", "2/3", "1/3", 0.3002]], "relaxed_in": "r²SCAN", "starting_structure": "a calculated one, made by putting other elements into a structure from the Materials Project or the Crystallography Open Database and relaxing it with the learned potential PET-OMat"}, "values": {"plasma_frequency_eV": 3.4, "rms_fermi_velocity_1e5_m_per_s": 5.01, "resistivity_times_mean_free_path_1e-16_ohm_m2": 22.1, "lowest_plasma_frequency_eV": 2.43, "highest_plasma_frequency_eV": 3.8, "resistivity_times_mean_free_path_along_best_axis_1e-16_ohm_m2": 18.1, "resistivity_times_mean_free_path_along_worst_axis_1e-16_ohm_m2": 39.7}, "ground_state": {"method": "r²SCAN", "program": "dft", "energy_above_hull_meV_per_atom": 2, "magnetic_order": "none"}, "notes_on_the_results": {"notes": ["The plasma frequency is 3.80 eV in the ab plane and 2.43 along c, with a root mean square of 3.40. On their own k-mesh, these sums have 0.40 states per eV and atom at the Fermi level.", "The resistivity times λ is 18.1 × 10⁻¹⁶ Ω m² in the ab plane and 39.7 along c, with a harmonic mean of 22.1."]}, "run_times": {"this_property": ["r²SCAN single point with band energies, 7 runs (15 atoms, 200 k-points): from 15 s (bands at 32 k-points) to 85 s (bands at 320 k-points) on 16 vCPUs (AMD EPYC), summing to 5.8 min.", "BoltzTraP2, band interpolation and Boltzmann transport, 4 runs (15 atoms, 7 bands): from 5 s (32 irreducible k-points) to 6 s (384 irreducible k-points) on 4 vCPUs (AMD EPYC), summing to 21 s.", "Together these used 94 vCPU-minutes."]}}